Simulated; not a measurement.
{"formula": "In3SnSe6", "space_group": "P2_1/m", "property": "Bader charges", "method": {"name": "r²SCAN+rVV10, with Bader's analysis of the density", "program": "our DFT code", "known_error": "In our tests on over 100 crystals, our DFT code's and VASP's mean charges of an element differed by 0.01 e in the median, and by about 0.3 e at most, in perchlorates, where our DFT code's match a calculation with all the electrons."}, "notes": ["Sites are numbered by element in the order of the structure's list, and are given only where an element's atoms differ by 0.05 e or more.", "A Bader charge is not an oxidation state: in a salt it's usually smaller, and in an alloy it also counts how the atoms share the space.", "Our own script averages the atoms' charges, and gives any maximum of the density on a bond between two like atoms of a non-metal or metalloid to those atoms.", "Electrons between the atoms, as in an electride, count as an atom's unless the density has a maximum there.", "The values leave out spin–orbit coupling."], "values": {"mean_charges_e": {"In": 1.18, "Sn": 1.1, "Se": -0.78}, "charges_of_unlike_sites_e": {"Se1": -0.79, "Se2": -0.79, "Se3": -0.81, "Se4": -0.73, "Se5": -0.73, "Se6": -0.81}, "mean_basin_volumes_Å3": {"In": 17.7, "Sn": 21.0, "Se": 30.3}}, "structure": {"cell": {"a": 11.693, "b": 3.89, "c": 12.89, "beta": 119.35}, "sites": [["In", "2e", 0.0743, 0.25, 0.3855], ["In", "2e", 0.2688, 0.25, 0.0425], ["In", "2e", 0.6372, 0.25, 0.689], ["Sn", "2e", 0.2692, 0.25, 0.7594], ["Se", "2e", 0.0426, 0.25, 0.7727], ["Se", "2e", 0.3239, 0.25, 0.4368], ["Se", "2e", 0.489, 0.25, 0.2543], ["Se", "2e", 0.64, 0.25, 0.0606], ["Se", "2e", 0.85, 0.25, 0.906], ["Se", "2e", 0.855, 0.25, 0.4212]], "relaxed_in": "r²SCAN+rVV10", "starting_structure": "a calculated one from the Alexandria database"}, "ground_state": {"method": "r²SCAN+rVV10", "program": "our DFT code", "energy_above_hull_meV_per_atom": 68, "magnetic_order": "none"}, "run_times": {"this_property": ["Our DFT code, r²SCAN+rVV10 single point with Bader charges (20 atoms, 192 k-points): 30 s on 16 vCPUs (AMD EPYC)."]}}